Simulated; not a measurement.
{"formula": "Zr6As2N", "space_group": "C2/m", "property": "Bader charges", "method": {"name": "r²SCAN, with Bader's analysis of the density", "program": "our DFT code", "known_error": "In our tests on over 100 crystals, our DFT code's and VASP's mean charges of an element differed by 0.01 e in the median, and by about 0.3 e at most, in perchlorates, where our DFT code's match a calculation with all the electrons."}, "notes": ["Sites are numbered by element in the order of the structure's list, and are given only where an element's atoms differ by 0.05 e or more.", "A Bader charge is not an oxidation state: in a salt it's usually smaller, and in an alloy it also counts how the atoms share the space.", "Our own script averages the atoms' charges, and gives any maximum of the density on a bond between two like atoms of a non-metal or metalloid to those atoms.", "Electrons between the atoms, as in an electride, count as an atom's unless the density has a maximum there."], "values": {"mean_charges_e": {"Zr": 0.95, "As": -1.88, "N": -1.94}, "charges_of_unlike_sites_e": {"Zr1": 1.07, "Zr2": 0.58, "Zr3": 1.21}, "mean_basin_volumes_Å3": {"Zr": 17.8, "As": 24.1, "N": 12.5}}, "structure": {"cell": {"a": 10.933, "b": 3.552, "c": 8.629, "beta": 91.12}, "sites": [["Zr", "4i", 0.0571, 0, 0.7512], ["Zr", "4i", 0.3619, 0, 0.5514], ["Zr", "4i", 0.3683, 0, 0.9555], ["As", "4i", 0.2451, 0, 0.2502], ["N", "2a", 0, 0, 0]], "relaxed_in": "r²SCAN", "starting_structure": "a calculated one from the Alexandria database"}, "ground_state": {"method": "r²SCAN", "program": "our DFT code", "energy_above_hull_meV_per_atom": 26, "magnetic_order": "none"}, "run_times": {"this_property": ["Our DFT code, r²SCAN single point with Bader charges (9 atoms, 576 k-points): 15 s on 16 vCPUs (AMD EPYC)."]}}